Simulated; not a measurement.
{"formula": "BiSbTe3", "space_group": "P2/m", "property": "a dopant's or impurity's charge states, levels and formation energy", "of": {"defect": "Sr on Bi's site"}, "series": ["Guests on Bi's site in BiSbTe3 (P2/m)", "Sr on Bi's site in different crystals"], "results": {"r²SCAN+rVV10": {"method": {"name": "r²SCAN+rVV10 supercell at one k-point, searched from several starting structures in PBEsol, corrected for its size, and set against HSE06's band edges, with the energies of the states that are stable or nearly so from a larger supercell of 100 atoms at four k-points", "program": "VASP 6.6.1 for the supercells and the alignment of the band edges, and our DFT code for the host's permittivities, gap in HSE06 and competing phases, with our own scripts for the search, the relaxations and the size correction", "known_error": "As it's run here, 23 levels of single acceptors were 0.20 eV from measured ones on average, or 48% of their mean depth, and mostly too deep. It gave no value for 1 more, which may be the harder ones. For impurities of all sorts it missed our pass mark in Ge, since it lacked over a fifth of the levels and it often mistook the change from one guest to another: 29 levels were 24% of the gap off on average, and mostly too high. The tests of the method as it's run here weren't blind: the calculation, and our rules for which values count, were refined after results on those cases had been seen, though nothing was fitted to them. With earlier builds and no larger supercell, a blind test missed our pass mark on 15 acceptors, whose depths were 0.20 eV from measured ones on average (75% of the mean depth), and mostly too large. Formation energies were checked only for 8 interstitial 3d metals in Si, and were 0.43 eV (16%) from measured ones on average, and mostly too low.", "formation_energies": "They are VASP's, all lowered by 0.02 eV, which is our DFT code's difference from it on single points at a charge of −1, each with its own elements. That is because VASP's PAW files here are lighter."}, "values": {"host_band_gap_in_HSE06_eV": 0.6, "stable_charges": [0, -1], "transition_levels": [{"charges": "0/-1", "rests_on": "a hydrogen-like model with r²SCAN's band mass", "above_valence_band_eV": 0.0, "below_conduction_band_eV": 0.6, "kind": "shallow acceptor"}], "formation_energy_with_fermi_level_at_valence_band_top_eV": {"0": 0.72, "-1": 0.72}, "formation_energy_with_fermi_level_in_mid_gap_eV": 0.42, "growth_for_these_energies": {"favours_the_defect": "most", "chemical_potentials_from_elements_at_0_K_eV": {"Sr": -4.04, "Bi": -0.67}, "in_equilibrium_with": ["elemental Te", "solid Bi₂Te₃ from the Materials Project", "solid SrTe from the Materials Project"]}}, "bader_charges": {"method": "Bader's partition of r²SCAN+rVV10's density in our DFT code, on VASP's structures and spins, in units of e. They are usually much smaller than formal charges.", "by_the_cell's_charge": {"−1": {"guest": 1.42, "atom_that_it_replaces": 0.77, "nearest_neighbours": [{"element": "Te", "count": 6, "mean_charge": -0.66, "in_the_perfect_crystal": -0.5}]}}}, "second_code": {"method": "Our DFT code repeated the stable states in r²SCAN+rVV10 as single points on VASP's structures and spins, with its own PAW files and its own energies of the elements. It then searched each for a lower electronic state, with the spin free and the atoms held. The structures, the band edges, any change in a larger supercell and any hydrogen-like estimate are taken from the first calculation, so those aren't checked.", "formation_energy_from_the_elements_in_mid_gap": {"VASP_eV": -2.93, "dft_eV": -2.95, "difference_as_percent": -0.6}, "search_by_charge": {"−1": "It found no state more than 0.05 eV lower."}}}, "HSE06": {"method": {"name": "HSE06 supercell at one k-point, with the atoms relaxed from where r²SCAN+rVV10 left them after a search in PBEsol, and corrected for its size, with r²SCAN+rVV10's changes of energy in a larger supercell of 100 atoms at four k-points", "program": "Our DFT code, after the semilocal runs in VASP 6.6.1, with our own scripts for the search, the relaxations and the size correction", "known_error": "As it's run here, 22 levels of single acceptors were 0.12 eV from measured ones on average, or 29% of their mean depth. It gave no value for 2 more, which may be the harder ones. For impurities of all sorts it missed our pass mark in Ge, since it lacked over a fifth of the levels and it often mistook the change from one guest to another: 30 levels were 24% of the gap off on average, and mostly too high. The tests of the method as it's run here weren't blind: the calculation, and our rules for which values count, were refined after results on those cases had been seen, though nothing was fitted to them."}, "values": {"host_band_gap_eV": 0.63, "stable_charges": [0, -1], "transition_levels": [{"charges": "0/-1", "rests_on": "a hydrogen-like model with r²SCAN's band mass", "above_valence_band_eV": 0.0, "below_conduction_band_eV": 0.63, "kind": "shallow acceptor"}]}}, "DD-RSH-CAM": {"method": {"name": "DD-RSH-CAM supercell at one k-point, with the atoms relaxed from where r²SCAN+rVV10 left them after a search in PBEsol, and corrected for its size, with r²SCAN+rVV10's changes of energy in a larger supercell of 100 atoms at four k-points", "program": "Our DFT code, after the semilocal runs in VASP 6.6.1, with our own scripts for the search, the relaxations and the size correction", "known_error": "As it's run here, 20 levels of single acceptors were 0.53 eV from measured ones on average, or 122% of their mean depth, and mostly too deep. We count that as a miss. It gave no value for 4 more, which may be the harder ones. For impurities of all sorts it missed our pass mark in Ge, since it lacked over a fifth of the levels and it often mistook the change from one guest to another: 30 levels were 23% of the gap off on average, and mostly too high. The tests of the method as it's run here weren't blind: the calculation, and our rules for which values count, were refined after results on those cases had been seen, though nothing was fitted to them."}, "values": {"host_band_gap_eV": 0.47, "stable_charges": [0, -1], "transition_levels": [{"charges": "0/-1", "rests_on": "a hydrogen-like model with r²SCAN's band mass", "above_valence_band_eV": 0.0, "below_conduction_band_eV": 0.47, "kind": "shallow acceptor"}]}}}, "agreement": "The functionals r²SCAN+rVV10, HSE06 and DD-RSH-CAM agree that this defect can turn negative (an acceptor level), and that it is stable at a charge of 0 and −1. A level counts here however deep it is, and needn't dope the crystal. The one level that can be compared is (0/−1): r²SCAN+rVV10, HSE06 and DD-RSH-CAM make it shallow by the same hydrogen-like model, and differ by under 1% of the gap. These results aren't independent: the hybrids start from r²SCAN+rVV10's structures and spins, or from each other's, and try no other charge, and r²SCAN+rVV10 takes HSE06's band edges.", "formation_energy_from_the_elements_in_mid_gap": {"about": "The guest comes from its element at 0 K, and any atom that it replaces returns to its own, so no compound limits their chemical potentials. The Fermi level is in the middle of HSE06's gap, and each method has its own lowest charge there. The elements have r²SCAN's structures and magnetic orders in each method, but for weak moments and moves worth under 0.05 eV, and any change that r²SCAN found in a larger supercell is added in each. Unless it's noted otherwise, the r²SCAN and rev-vdW-DF2 values are VASP's, shifted by our DFT code's difference from it on single points in r²SCAN. The HSE06 value comes from the same code and supercells as its levels, with no dispersion forces. The rev-vdW-DF2 value comes from single points in VASP on r²SCAN's structures and spins, at each charge within 0.5 eV of the lowest in r²SCAN. HSE06's and rev-vdW-DF2's formation energies haven't been checked against measurements.", "r²SCAN+rVV10": {"program": "VASP, shifted towards our DFT code", "charge": -1, "energy_eV": -2.95}, "HSE06": {"program": "our DFT code", "charge": -1, "energy_eV": -2.9, "by_charge_with_fermi_level_at_valence_band_top_eV": {"−1": -2.58}}, "rev-vdW-DF2": {"program": "VASP, shifted towards our DFT code", "charge": -1, "energy_eV": -2.58}, "agreement": {"on_the_sign": "they agree", "spread_eV": 0.37, "spread_as_percent_of_the_mean_size": 13}}, "explaining_quantities": {"about": "These are for the first supercell, and the charges that came out stable, except those whose energy is only an estimate. Each functional relaxes from the last one's structure, and stops once it's predicted to gain under 8 meV more (16 in r²SCAN, after its first step), so distances may be a few hundredths of an Å off its own minimum, or still the last one's. One k-point can split bonds that should be equal, by as much as 6% for a soft centre in a narrow gap, and so a splitting of that size doesn't show a real distortion. A guest's move off its site may be false too. Orbitals are Kohn–Sham ones at the supercell's one k-point, which misses the band edges, and count from that functional's own valence-band top with no correction for the cell's charge, so they aren't transition levels. The nearest atoms needn't all be bonded.", "host_band_edges_on_r²SCAN+rVV10's_structure_with_the_mean_potentials_aligned": {"r²SCAN+rVV10": {"valence_band_top_eV": 0.0, "conduction_band_bottom_eV": 0.44}, "HSE06": {"valence_band_top_eV": -0.16, "conduction_band_bottom_eV": 0.44}}, "host_static_permittivity_in_r²SCAN_principal_values": [27.1, 157.0, 159.9], "r²SCAN+rVV10": {"moments_and_shares": "within VASP's atomic spheres", "nearest_atoms_of_the_replaced_atom_Å": {"Te": [3.05, 3.06, 3.09, 3.22, 3.22, 3.24]}, "by_charge": {"-1": {"nearest_atoms_Å": {"Te": [3.22, 3.22, 3.23, 3.25, 3.25, 3.25]}, "guest_off_its_site_Å": 0.04, "largest_move_of_a_host_atom_Å": 0.16, "the_cell's_moment_μB": 0, "highest_filled_orbital": {"eV": -0.22, "percent_on_the_guest": 1}, "lowest_empty_orbital": {"eV": 0.7, "percent_on_the_guest": 0}}}}, "HSE06": {"moments_and_shares": "Hirshfeld's and Voronoi's, in our DFT code", "nearest_atoms_of_the_replaced_atom_Å": {"Te": [3.04, 3.06, 3.08, 3.21, 3.21, 3.23]}, "by_charge": {"-1": {"nearest_atoms_Å": {"Te": [3.23, 3.25, 3.25, 3.26, 3.26, 3.26]}, "guest_off_its_site_Å": 0.02, "largest_move_of_a_host_atom_Å": 0.2, "the_cell's_moment_μB": 0, "highest_filled_orbital": {"eV": -0.21, "percent_on_the_guest": 1}, "lowest_empty_orbital": {"eV": 0.98, "percent_on_the_guest": 0}}}}, "DD-RSH-CAM": {"moments_and_shares": "Hirshfeld's and Voronoi's, in our DFT code", "nearest_atoms_of_the_replaced_atom_Å": {"Te": [3.05, 3.06, 3.09, 3.22, 3.22, 3.24]}, "by_charge": {"-1": {"nearest_atoms_Å": {"Te": [3.23, 3.24, 3.25, 3.26, 3.26, 3.26]}, "guest_off_its_site_Å": 0.03, "largest_move_of_a_host_atom_Å": 0.19, "the_cell's_moment_μB": 0, "highest_filled_orbital": {"eV": -0.23, "percent_on_the_guest": 1}, "lowest_empty_orbital": {"eV": 0.79, "percent_on_the_guest": 0}}}}}, "structure": {"host": {"relaxed_in": "r²SCAN+rVV10", "relaxed_by": "our DFT code", "cell": {"a": 7.526, "b": 4.339, "c": 10.692, "beta": 103.61}, "sites": [["Bi", "2m", 0.3967, 0, 0.1951], ["Sb", "2n", 0.1013, 0.5, 0.8084], ["Te", "1a", 0, 0, 0], ["Te", "1e", 0.5, 0.5, 0], ["Te", "2m", 0.2064, 0, 0.646], ["Te", "2n", 0.2771, 0.5, 0.3604]], "starting_structure": "an ordered model of a disordered alloy, made by putting other elements into a structure from the Materials Project or the Crystallography Open Database and relaxing it with the learned potential PET-OMat"}, "defect_in_r²SCAN+rVV10": {"supercell_vectors_Å": [[-7.526, 8.678, 0.004], [5.016, 4.339, 10.388], [2.51, 8.678, -10.393]], "the_16_nearest_atoms_from_the_guest_by_charge_Å": {"-1": [["Te", -1.33, 2.27, 1.86], ["Te", -1.36, -2.3, 1.8], ["Te", 2.75, -0.01, 1.69], ["Te", -2.55, -0.05, -2.01], ["Te", 1.31, 2.18, -2.02], ["Te", 1.27, -2.21, -2.02], ["Sb", -3.69, -2.2, 0.02], ["Sb", -3.7, 2.2, 0.07], ["Bi", -0.02, 4.3, 0.08], ["Bi", -0.04, -4.34, 0.04], ["Sb", 3.83, 2.13, 0.01], ["Sb", 3.82, -2.14, 0.01], ["Sb", -1.26, 2.13, -3.99], ["Sb", -1.25, -2.21, -4.0], ["Bi", 2.53, -0.03, -4.02], ["Te", -4.89, -0.02, 1.7]]}}}, "notes": {"on all the methods": ["Charges from +1 to −1 were calculated, in a supercell of 50 atoms whose images lie 11.5 Å apart. There, at one mean-value k-point, away from Γ, VASP relaxed 26 defect structures with PBEsol, and then, with r²SCAN+rVV10, the best at each charge that the defect held. A relaxation stops, often at its first step in the second functional, once it is predicted to gain under 4 meV more in the first or 8 meV in the second (16 after its first step), and that gain is counted. One that runs out of steps may have up to 50 meV left. The size correction (after Kumagai and Oba) uses a static permittivity of 27 to 160 by axis. Across a direct gap of only 0.47 eV that permittivity may be too large, and so the correction too small. It may also be unconverged. Of the structures in PBEsol, 4 began from random distortions, at a charge of −1. Where PBEsol left other forms near the best there, the lowest few were relaxed in r²SCAN+rVV10 too. Last, one in PBEsol began from the best structure of a nearby charge. That stage found no clearly lower state that is counted.", "Only the nearest neighbours are listed, so longer bonds may be left out.", "Every value leaves out spin–orbit coupling, which in r²SCAN+rVV10 narrows the host's gap by 0.35 eV (78%).", "The host was relaxed with its symmetry kept. On a coarser k-mesh that both codes took, VASP's gap with the supercell's PAW files differs from our DFT code's in HSE06 by −0.069 eV (−11.4%), and in DD-RSH-CAM by −0.055 eV (−11.9%). The conduction-band bottom is set by our DFT code's gap, so depths below it from VASP's cells would change by as much against VASP's own.", "DD-RSH-CAM's share of exact exchange comes from the electronic permittivity in r²SCAN, and wasn't made self-consistent. Fitted to the screening in the random-phase approximation on r²SCAN's bands, its inverse range is 1.17 Å⁻¹.", "Spin–orbit coupling closes the host's gap in r²SCAN, or nearly does, and may invert its bands, so that gap's change may understate how far the edges move.", "The search can still miss a lower structure. In 91 settled defects of a random sample, twelve further random starting structures at each charge that they held lowered the least energy at some Fermi level by over 0.1 eV in 11, in r²SCAN's first supercell. The median of those falls was 0.4 eV (17% of the gap), and the largest 1.9 eV. Counting unstable charges too, 27 of 424 states fell by over 0.1 eV. This record's values include no such further random structures.", "To scale any error here, 0.1 eV is 17% of this crystal's gap in HSE06. The tests and other runs of ours that the methods' notes cite mostly used earlier builds of the programs."], "on r²SCAN+rVV10": ["Aligned by the mean electrostatic potential, HSE06's valence-band top lies 0.16 eV below r²SCAN+rVV10's, and its conduction-band bottom 0.01 eV above r²SCAN+rVV10's, whose gap is 0.44 eV with the supercell's settings. Unless it is said below, a deep level stays put while those edges move, so its depth changes by that edge's shift.", "With r²SCAN+rVV10, VASP also relaxed the states that are stable or nearly so in a larger supercell, of 100 atoms whose images lie 15.1 Å apart, and corrected them likewise. That changed their energies by +0.05 eV at −1. In that cell they and the perfect crystal were last relaxed with four k-points in place of one, which by itself changed their energies by up to 0.02 eV. The results include those changes, while the structures are the first cell's. Any other charge takes the change of the nearest one that was repeated. Counting from the valence-band top, the first cell alone gave (0/−1) shallow, under 0.01 eV from the valence-band top by a hydrogen-like model.", "The level (0/−1) is shallow: no deeper state of its hole was found by a search that began in PBEsol, and a hydrogen-like model with a calculated band mass of 0.17 free-electron masses binds it by under 0.01 eV.", "At a charge of −1, it has 6 Te at 3.22 to 3.25 Å, where Bi had 6 Te at 3.06 to 3.23 Å.", "These energies put the crystal 2 meV per atom above its competing phases of other formulas, which is within the functional's error, so it is taken as level with them, which narrows the chemical potentials' range or fixes them.", "With the Fermi level at the valence-band top, the formation energy is 1.97 eV at a charge of +1. By these runs that charge is never stable, and in a larger cell the defect may not keep it.", "The chemical potentials rest on energies at 0 K in r²SCAN+rVV10, by our DFT code, of the elements, the host and any competing phases, each relaxed within its symmetry and searched for lower magnetic states in small cells. Those phases were picked from lists of known and predicted crystals by earlier calculations and learned potentials' estimates, so one may have been missed. Unmeasured cells that seem to be only the host with a little of the guest weren't counted."], "on HSE06": ["Our DFT code then relaxed the perfect cell and three of the defect's structures in HSE06, on the same lattice but without dispersion forces. The perfect cell's atoms moved by up to 0.05 Å, which gained 0.05 eV, and the defect's structures were given the same moves beforehand. The valence-band top and the gap of 0.63 eV are HSE06's by our DFT code for the crystal's own cell, whose atoms were relaxed likewise, but on a k-mesh and with its symmetry kept. That widened the gap by 0.03 eV.", "At each structure's end our DFT code searched for a lower electronic state, with the net spin free. The atoms were held in that search, so it can miss a state that is lower only once they have moved. For the states that count it found none more than 0.03 eV lower.", "With r²SCAN+rVV10, VASP also relaxed the states that are stable or nearly so in a larger supercell, of 100 atoms whose images lie 15.1 Å apart, and corrected them likewise. That changed their energies by +0.05 eV at −1. In that cell they and the perfect crystal were last relaxed with four k-points in place of one, which by itself changed their energies by up to 0.02 eV. HSE06 wasn't run in that cell, and its energies at those charges are given the same changes. Any other charge takes the change of the nearest one that was repeated.", "As the Fermi level rises through the gap, the defect's charge goes from 0 to −1. (0/−1) is shallow: no deeper state of its hole was found, and a hydrogen-like model with a calculated band mass of 0.17 free-electron masses binds it by under 0.01 eV. No positive state was found to be stable in the gap.", "Counting from the valence-band top, the study from r²SCAN+rVV10's energies, in HSE06's gap of 0.60 eV on r²SCAN's structure, has (0/−1) shallow, under 0.01 eV from the valence-band top by a hydrogen-like model.", "At a charge of −1, it has 6 Te at 3.23 to 3.26 Å, where Bi had 6 Te at 3.06 to 3.22 Å.", "In HSE06 some of the charge is in a band at a charge of 0, so that state is left out.", "The defect's own relaxation in HSE06 gained 0.04 eV at +1 and 0.02 eV at −1.", "These further numbers aren't settled. A state at a charge of 0 isn't counted, since some of the charge is in a band. If it is counted, then by HSE06's own states, at +1, 0 and −1, (0/−1) lies 0.11 eV inside the valence band. The energy of so spread a hole depends on the cell. At its one k-point, the perfect crystal's highest filled level lies 0.21 eV below the valence-band top, and the hole gains up to 0.08 eV by exchange with itself.", "A shallow level's depth isn't the hybrid's own, since the model takes the mass and permittivity that the study in r²SCAN used."], "on DD-RSH-CAM": ["Our DFT code then relaxed the perfect cell and three of the defect's structures in DD-RSH-CAM, on the same lattice but without dispersion forces. The perfect cell's atoms moved by up to 0.02 Å, which gained 0.00 eV, and the defect's structures were given the same moves beforehand. The valence-band top and the gap of 0.47 eV are DD-RSH-CAM's by our DFT code for the crystal's own cell, whose atoms were relaxed likewise, but on a k-mesh and with its symmetry kept. That widened the gap by 0.01 eV. DD-RSH-CAM's share of exact exchange falls from 100% at short range to 3% at long range, which is the inverse of the crystal's electronic permittivity, and is half way between at 0.4 Å.", "At each structure's end our DFT code searched for a lower electronic state, with the net spin free. The atoms were held in that search, so it can miss a state that is lower only once they have moved. For the states that count it found none more than 0.03 eV lower.", "With r²SCAN+rVV10, VASP also relaxed the states that are stable or nearly so in a larger supercell, of 100 atoms whose images lie 15.1 Å apart, and corrected them likewise. That changed their energies by +0.05 eV at −1. In that cell they and the perfect crystal were last relaxed with four k-points in place of one, which by itself changed their energies by up to 0.02 eV. DD-RSH-CAM wasn't run in that cell, and its energies at those charges are given the same changes. Any other charge takes the change of the nearest one that was repeated.", "As the Fermi level rises through the gap, the defect's charge goes from 0 to −1. (0/−1) is shallow: no deeper state of its hole was found, and a hydrogen-like model with a calculated band mass of 0.17 free-electron masses binds it by under 0.01 eV. No positive state was found to be stable in the gap.", "Counting from the valence-band top, the study from r²SCAN+rVV10's energies, in HSE06's gap of 0.6 eV, has (0/−1) shallow, under 0.01 eV from the valence-band top by a hydrogen-like model.", "At a charge of −1, it has 6 Te at 3.23 to 3.26 Å, where Bi had 6 Te at 3.06 to 3.23 Å.", "In DD-RSH-CAM some of the charge is in a band at a charge of 0, so that state is left out.", "The defect's own relaxation in DD-RSH-CAM gained 0.02 eV at +1 and 0.01 eV at −1.", "These further numbers aren't settled. A state at a charge of 0 isn't counted, since some of the charge is in a band. If it is counted, then by DD-RSH-CAM's own states, at +1, 0 and −1, (0/−1) lies 0.14 eV inside the valence band. The energy of so spread a hole depends on the cell. At its one k-point, the perfect crystal's highest filled level lies 0.23 eV below the valence-band top, and the hole gains up to 0.06 eV by exchange with itself.", "A shallow level's depth isn't the hybrid's own, since the model takes the mass and permittivity that the study in r²SCAN used."]}, "run_times": ["HSE06 single point, with a search for lower states, in our DFT code (50 atoms): 13 s on one H100.", "HSE06 relaxation, with a search for lower states, in our DFT code, 4 runs (50 atoms): 161 to 1,487 s each on 8 vCPUs (AMD EPYC, Intel Xeon).", "HSE06 band edges of the host in our DFT code (10 atoms): 12 s on 16 vCPUs (AMD EPYC).", "HSE06 relaxation of the host's own cell in our DFT code (10 atoms): 47 s on 8 vCPUs (AMD EPYC).", "HSE06 band edges of the host in our DFT code (10 atoms): 24 s on 8 vCPUs (AMD EPYC).", "DD-RSH-CAM single point, with a search for lower states, in our DFT code (50 atoms): 219 s on 8 vCPUs (AMD EPYC).", "DD-RSH-CAM relaxation, with a search for lower states, in our DFT code, 4 runs (50 atoms): 155 to 671 s each on 8 vCPUs (AMD EPYC, Intel Xeon).", "DD-RSH-CAM band edges of the host in our DFT code (10 atoms): 14 s on 16 vCPUs (AMD EPYC).", "DD-RSH-CAM relaxation of the host's own cell in our DFT code (10 atoms): 58 s on 8 vCPUs (AMD EPYC).", "DD-RSH-CAM band edges of the host in our DFT code (10 atoms): 74 s on 8 vCPUs (Intel Xeon).", "HSE06 single point of a reference in our DFT code, 2 runs (1 to 2 atoms): 14 to 16 s each on 8 vCPUs (AMD EPYC, Intel Xeon).", "r²SCAN+rVV10 single point, with a search for lower states, in our DFT code, 2 runs (50 atoms): 138 to 297 s each on 8 vCPUs (Intel Xeon).", "r²SCAN+rVV10 single point of a reference in our DFT code, 2 runs (1 to 2 atoms): 5 to 6 s each on 8 vCPUs (Intel Xeon)."]}